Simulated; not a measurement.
{"material": "Pm-3n Nb₃Au(111) on Pnma TiSi(001)", "family": "joints between two conductors", "design": {"substrate": "TiSi", "film": "Nb3Au", "fit": 1}, "method": "One abrupt interface between two stoichiometric slabs in vacuum, at 0 K, with the film strained to the substrate. Indices are on the axes of each space group's standard setting. Each crystal was relaxed beforehand in r²SCAN+rVV10 in VASP. The learned potential PET-MAD ranked its faces and endings, and with D3 chose the arrangement, and but for magnetic metals and some other magnets set the film's thinning and inner displacements and each slab's far face, which DFT holds as they are. r²SCAN+rVV10 in our DFT code (PAW, 480 eV, dipole correction) relaxed up to 6 Å on each side of the interface, and the same atoms of each slab alone, for up to three pairs of endings. The values are those of the pair with the highest work of separation less the cost of its two cuts, which is the potential's less what the bare slabs gain in DFT.", "check_against_measurements": {"summary": "The works were compared with published values for 30 pairs. The 6 pairs of solid elements, whose values rest on estimated surface energies, were 0.27 J/m² off (root mean square), but the 24 of a metal on a carbide, nitride or boride, mostly measured as liquid drops and then raised by 28% (the median by which the solid metals' calculated surface energies exceed their liquids' measured surface tensions), were 1.3 J/m² too high on average, and their differences hardly beat predicting none (1.15 against 1.26 J/m²). The work functions of 41 faces, nearly all of elements, were 0.31 eV off, and 0.11 eV too low on average. Works between other compounds, and the distance, are unchecked. About a fifth of the library was added after this comparison: most of its magnets, ordered alloys and semimetals, every crystal of over 24 atoms, and those with Pr, Nd or a noble gas.", "properties": {"work of separation": {"bar": "missed, with an error in a change of 1.18 J/m², against a bar of 0.45 and 1.44 for predicting no change", "least_change_taken_as_resolved": "1.45 J/m²"}, "contact potential": {"bar": "missed, with an error in a change of 0.41 eV, against a bar of 0.30 and 0.82 for predicting no change", "least_change_taken_as_resolved": "0.45 eV"}}}, "warnings": ["Nothing tests how far the two crystals would react in time, or whether this interface could be grown. Other faces, endings or oxygen contents can give very different values."], "caution": "Some of these results are doubtful; see the notes after them.", "substrate": {"formula": "TiSi", "space_group": "Pnma", "lattice_lengths_A": [6.5, 3.627, 4.988], "face": "(001)", "cells_in_the_ending": 1, "outer_planes_before_relaxing": "TiSi, TiSi at 1.2 Å, TiSi at 2.5 Å", "on_the_relaxed_bare_face": "each element's outermost atom lies at a depth of 0.0 Å for Si and 0.1 Å for Ti", "bare_work_function_eV": 3.98}, "film": {"formula": "Nb3Au", "space_group": "Pm-3n", "lattice_lengths_A": [5.203, 5.203, 5.203], "face": "(111)", "cells_in_the_ending": 1, "outer_planes_before_relaxing": "Nb₃, Au at 0.8 Å, Nb₃ at 1.5 Å, Au at 2.3 Å", "on_the_relaxed_bare_face": "each element's outermost atom lies at a depth of 0.0 Å for Nb and 0.4 Å for Au", "note": "The lattice lengths are the unstrained crystal's, and the bare levels the strained film's.", "bare_work_function_eV": 3.99}, "fit": "1 cell of Nb₃Au(111) on 2 of TiSi(001), with [1-10] along [010], in 47.1 Å² and 72 atoms; the film is strained by +2.0% and −1.4% in the plane and −0.3% along its normal", "values": {"work_of_separation_J_per_m2": 3.98, "shortest_distance_across_A": 2.49, "contact_potential_eV": 0.01}, "standard_errors": {"work_of_separation_J_per_m2": 0.02, "contact_potential_eV": 0.06, "shortest_distance_across_A": 0.05}, "definitions": {"work_of_separation_J_per_m2": "The energy to part the interface into two relaxed slabs, with the film still strained.", "shortest_distance_across_A": "The shortest distance between an atom of the substrate and one of the film.", "contact_potential_eV": "The film's work function less the substrate's, on the bare faces that join.", "standard_errors": "Rough allowances for tied endings, a field in a slab, charge in r²SCAN's bands or a semimetal's gap on the k-mesh. They aren't statistical, and leave out the method's own error."}, "search": ["the learned potential PET-MAD, with D3's dispersion, relaxed 32 placings of 2 pairs of endings, and has a work of separation of 4.26 J/m² for this one", "TiSi ends, before relaxing and in one cell of its face, in TiSi, TiSi at 1.2 Å, TiSi at 2.5 Å", "Nb₃Au ends, before relaxing and in one cell of its face, in Nb₃, Au at 0.8 Å, Nb₃ at 1.5 Å, Au at 2.3 Å"], "other_endings": ["in the same DFT with Nb₃Au ending in Au, Nb₃ at 0.8 Å, Au at 1.5 Å, Nb₃ at 2.3 Å, which ranks 0.04 J/m² behind: contact potential +0.12 eV and work of separation 3.94 J/m², with a bare work function of 4.10 eV for Nb₃Au and Au–Si nearest across (its joined cell's furthest atom, of Nb, moved 1.02 Å)", "another pair of endings ties with the first, in this ranking or in the potential's alone, so its values could have come first"], "bonding": "shortest distance across 2.49 Å (Nb–Si, the film's atom first); contacts within 1.17 times their covalent radii and 0.7 Å of both atoms' shortest: Nb–Si 19.1 per nm² at 2.49–3.19 Å, Au–Si 2.1 per nm² at 2.63 Å, Au–Ti 4.2 per nm² at 2.66–3.01 Å, Nb–Ti 19.1 per nm² at 2.77–3.17 Å", "structure": {"cell_A": [[-7.254, 0.0, 0.0], [-3.627, -6.5, 0.0], [0.0, 0.0, 38.4]], "symbols": "Ti Si Si Ti Ti Si Si Ti Ti Si Si Ti Ti Si Si Ti Ti Si Si Ti Ti Si Si Ti Ti Si Si Ti Ti Si Si Ti Ti Si Si Ti Ti Si Si Ti Au Nb Nb Nb Au Nb Nb Nb Au Nb Nb Nb Au Nb Nb Nb Au Nb Nb Nb Au Nb Nb Nb Au Nb Nb Nb Au Nb Nb Nb", "substrate_atoms": 40, "positions_from_the_learned_potential_A": [[-6.35, -4.59, 7.62], [-4.53, -6.28, 7.52], [-4.54, -2.95, 8.45], [-6.35, -1.12, 8.68], [-4.54, -5.34, 9.97], [-6.35, -3.52, 10.01], [-6.35, -0.29, 11.08], [-4.53, -2.1, 11.13], [-6.35, -4.39, 12.42], [-4.53, -6.21, 12.5], [-4.53, -2.96, 13.55], [-6.35, -1.16, 13.63], [-4.52, -5.38, 14.9], [-6.33, -3.56, 15.0], [-6.27, -0.3, 16.05], [-4.53, -2.15, 16.2], [-6.28, -4.42, 17.46], [-4.54, -6.31, 17.35], [-4.48, -3.1, 18.76], [-6.26, -1.12, 18.7], [-2.72, -4.59, 7.62], [-8.16, -6.28, 7.52], [-8.16, -2.95, 8.45], [-2.72, -1.12, 8.68], [-8.16, -5.34, 9.97], [-2.72, -3.52, 10.01], [-2.72, -0.29, 11.08], [-8.16, -2.1, 11.13], [-2.72, -4.39, 12.42], [-8.16, -6.21, 12.5], [-8.16, -2.96, 13.55], [-2.72, -1.16, 13.62], [-8.17, -5.33, 14.91], [-2.73, -3.53, 14.95], [-2.79, -0.29, 16.02], [-8.16, -2.08, 16.03], [-2.8, -4.4, 17.3], [-8.17, -6.09, 17.68], [-8.12, -2.95, 18.37], [-2.77, -1.24, 18.48], [-4.6, -4.63, 30.88], [-3.6, -1.75, 30.21], [-7.5, -5.2, 30.19], [-6.31, -0.49, 30.19], [-8.21, -2.51, 29.69], [-5.41, -2.92, 28.85], [-5.61, -6.31, 28.89], [-2.7, -4.8, 28.87], [-4.58, -0.34, 27.94], [-7.3, -4.14, 27.46], [-7.34, -0.91, 27.42], [-2.77, -2.54, 27.45], [-4.58, -4.71, 26.66], [-9.12, -5.21, 25.86], [-5.49, -2.05, 25.89], [-2.7, -0.39, 25.87], [-8.21, -2.57, 25.17], [-3.68, -6.35, 24.45], [-3.64, -3.09, 24.39], [-6.42, -4.73, 24.37], [-4.56, -0.36, 23.66], [-1.97, -1.01, 23.03], [-8.94, -4.11, 22.72], [-6.44, -2.46, 23.02], [-4.62, -4.77, 22.33], [-4.05, -2.24, 21.25], [-7.21, -6.1, 20.92], [-6.33, -0.27, 21.54], [-1.28, -1.75, 20.61], [-6.54, -3.54, 20.43], [-4.66, -5.56, 19.72], [-9.45, -4.45, 19.99]], "relaxed_positions_A": [[-6.35, -4.59, 7.62], [-4.53, -6.28, 7.52], [-4.54, -2.95, 8.45], [-6.35, -1.12, 8.68], [-4.54, -5.34, 9.97], [-6.35, -3.52, 10.01], [-6.35, -0.29, 11.08], [-4.53, -2.1, 11.13], [-6.35, -4.39, 12.42], [-4.53, -6.21, 12.5], [-4.53, -2.96, 13.55], [-6.35, -1.14, 13.65], [-4.53, -5.38, 14.91], [-6.34, -3.55, 15.02], [-6.27, -0.3, 16.09], [-4.53, -2.16, 16.22], [-6.27, -4.41, 17.47], [-4.53, -6.3, 17.38], [-4.49, -3.08, 18.78], [-6.3, -1.12, 18.74], [-2.72, -4.59, 7.62], [-8.16, -6.28, 7.52], [-8.16, -2.95, 8.45], [-2.72, -1.12, 8.68], [-8.16, -5.34, 9.97], [-2.72, -3.52, 10.01], [-2.72, -0.29, 11.08], [-8.16, -2.1, 11.13], [-2.72, -4.39, 12.42], [-8.16, -6.21, 12.5], [-8.16, -2.96, 13.55], [-2.72, -1.15, 13.64], [-8.17, -5.34, 14.92], [-2.73, -3.52, 14.97], [-2.79, -0.29, 16.05], [-8.16, -2.09, 16.06], [-2.79, -4.39, 17.33], [-8.16, -6.09, 17.79], [-8.12, -2.98, 18.4], [-2.74, -1.26, 18.53], [-4.61, -4.57, 30.94], [-3.62, -1.7, 30.27], [-7.51, -5.14, 30.25], [-6.32, -0.44, 30.25], [-8.22, -2.45, 29.75], [-5.43, -2.86, 28.92], [-5.62, -6.25, 28.95], [-2.71, -4.75, 28.93], [-4.59, -0.28, 28.0], [-7.31, -4.08, 27.52], [-7.35, -0.85, 27.48], [-2.79, -2.48, 27.52], [-4.59, -4.65, 26.72], [-9.13, -5.15, 25.92], [-5.51, -2.0, 25.95], [-2.72, -0.33, 25.93], [-8.22, -2.51, 25.23], [-3.7, -6.31, 24.5], [-3.63, -3.06, 24.45], [-6.45, -4.66, 24.45], [-4.56, -0.31, 23.7], [-1.96, -0.98, 23.09], [-8.94, -4.09, 22.77], [-6.43, -2.42, 23.1], [-4.65, -4.71, 22.37], [-4.05, -2.18, 21.26], [-7.27, -6.09, 20.85], [-6.37, -0.24, 21.63], [-1.26, -1.74, 20.69], [-6.56, -3.55, 20.48], [-4.66, -5.55, 19.75], [-9.51, -4.4, 20.04]], "largest_force_eV_per_A": 0.05}, "notes_on_the_results": {"warnings": ["The joined cell has rearranged, moving an atom of Nb in Nb₃Au by 1.3 Å, and another search could end elsewhere."]}, "run_times": ["structure search with the learned potential PET-MAD and D3 (72 atoms): 174 s on 16 vCPUs (AMD EPYC).", "r²SCAN+rVV10 relaxation of a slab in our DFT code, 5 runs (32 to 72 atoms): 57 to 849 s each on 16 vCPUs (AMD EPYC, Intel Xeon).", "r²SCAN+rVV10 single point of a slab in our DFT code, 5 runs (32 to 72 atoms): 29 to 343 s each on 16 vCPUs (AMD EPYC, Intel Xeon)."]}